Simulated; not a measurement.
{"formula": "InSiSe3", "space_group": "P-31m", "property": "point defect", "of": {"defect": "Cl on Se's site"}, "method": {"name": "r²SCAN+rVV10 supercell at one k-point, searched from several starting structures in PBEsol, corrected for its size, and set against HSE06's band edges", "program": "VASP 6.6.1, with our DFT code for the band edges and the permittivity, and pydefect 0.10.1 for the correction", "known_error": "Twenty donors' levels were 0.15 eV from measured ones on average, but the seven deeper than 0.1 eV were 0.4 off and the worst 1.4; formation energies were 0.5 eV off for Schottky and Frenkel pairs, nearly all in halides, and a like calculation of neutral oxygen vacancies was 0.8 eV off."}, "notes": ["Charges from +1 to −1 were calculated, in a supercell of 60 atoms whose images lie 11.3 Å apart. There, at one mean-value k-point, away from Γ, VASP relaxed nine defect structures with PBEsol, and then, with r²SCAN+rVV10, the best at each charge that the defect held. A relaxation stops, often at its first step in the second functional, once it is predicted to gain under 4 meV more in the first or 8 meV in the second, and that gain is counted. One that runs out of steps may have up to 50 meV left. The size correction (after Kumagai and Oba) uses a static permittivity of 6.4 to 16.7 by axis.", "Only the nearest neighbours are listed, so longer bonds may be left out.", "The remaining notes are on the crystal's structure and ground state.", "The gap in r²SCAN+rVV10 is typically 20 to 30% too narrow, by our tests."], "caution": "Some of these results are doubtful; see the notes after them.", "values": {"host_band_gap_eV": 1.64, "stable_charges": [1, 0], "further_charges_may_be_stable": true, "transition_levels": [{"charges": "+1/0", "above_valence_band_eV": null, "below_conduction_band_eV": null}], "formation_energy_with_fermi_level_at_valence_band_top_eV": {"+1": -0.58, "0": null, "-1": 2.79}, "formation_energy_with_fermi_level_in_mid_gap_eV": 0.23, "growth_for_these_energies": {"favours_the_defect": "most", "chemical_potentials_from_elements_at_0_K_eV": {"Cl": -1.88, "Se": -0.89}, "in_equilibrium_with": ["elemental Si", "solid InSe from the Materials Project", "solid SiCl₄ from the Materials Project"]}, "unpaired_electrons": {"+1": 0, "0": 1}}, "structure": {"cell": {"a": 6.519, "c": 6.788}, "sites": [["In", "2c", "1/3", "2/3", 0], ["Si", "2e", 0, 0, 0.1677], ["Se", "6k", 0.3362, 0, 0.2608]], "relaxed_in": "r²SCAN+rVV10", "starting_structure": "a calculated one, made by putting other elements into a structure from the Materials Project or the Crystallography Open Database and relaxing it with the learned potential PET-OMat"}, "ground_state": {"method": "r²SCAN+rVV10", "program": "our DFT code", "energy_above_hull_meV_per_atom": 0, "magnetic_order": "none"}, "notes_on_the_results": {"notes": ["Aligned by the mean electrostatic potential, HSE06's valence-band top lies 0.25 eV below r²SCAN+rVV10's, and its conduction-band bottom 0.14 eV above r²SCAN+rVV10's, whose gap is 1.25 eV with the supercell's settings. Unless it is said below, a deep level stays put while those edges move, so its depth changes by that edge's shift.", "It isn't known whether the defect can turn negative.", "At a charge of +1, it has 1 Si at 2.11 Å, where Se had 1 Si at 2.28 Å, and lies 0.3 Å off the site. At a charge of 0 the defect has the localised electron. 36% of its orbital is on one In, with 36% in all on four Se nearby. The In's 5 bonds to Se, of 2.67 to 2.82 Å, lengthen by 0.12 Å. The In moves 0.19 Å relative to those neighbours.", "At a charge of −1 it or the atoms near it can rearrange, but the best such structure that was found misses being stable by 0.22 eV where it comes nearest: it has 1 Si at 2.08 Å, where Se had 1 Si at 2.28 Å, and lies 0.8 Å off the site.", "These further numbers aren't settled. The distortion that traps the electron costs 0.45 eV, so that its light would peak at 1.07 eV.", "At a charge of 0 the electron is loosely trapped. In our tests such ones came out up to 1.1 eV deeper than in HSE06, so that charge's energy and levels aren't settled.", "These numbers aren't settled, and are only for information. With the Fermi level at the valence-band top, the formation energy came out at 0.94 eV at a charge of 0. A localised carrier's energy is from an orbital of the distorted cell without it, and moves with its band edge from r²SCAN to HSE06. Counted from the valence-band top, the runs put the level (+1/0) at 1.52 eV.", "Cl₂ is taken as no richer than at 1000 K and 1 bar, and all else is at 0 K. With the Fermi level less than 0.58 eV above the valence-band top its energy is below zero, so it would form until it had pushed the Fermi level back."]}, "run_times": {"this_property": ["Our DFT code, r²SCAN single point, 2 runs (10 atoms): 7 s (4×4×4 k-mesh) and 15 s (192 k-points) on 4 vCPUs (Intel Xeon).", "Our DFT code, r²SCAN single point with band energies, 4 runs (10 atoms): from 7 s (4×4×4 k-mesh, bands at 15 k-points) to 13 s (4×4×4 k-mesh, bands at 55 k-points) on 4 vCPUs, summing to 40 s.", "Our DFT code, HSE06 single point with band energies (10 atoms, 4×4×4 k-mesh, bands at 3 k-points): 64 s on 16 vCPUs (AMD EPYC).", "Our DFT code, r²SCAN DFPT Γ-point phonons, permittivity and Born charges with their ground state (10 atoms, 4×4×4 k-mesh, 6×6×6 k-mesh for the density and further k-points of its own for the field's response): 80 s on 16 vCPUs (AMD EPYC).", "pydefect, finite-size charge corrections, 20 runs: 2 to 5 s each on 4 vCPUs, summing to 69 s.", "Its runs, timed or not, include those on the perfect crystal, and any on an element, but not those behind its hull of competing phases."]}}